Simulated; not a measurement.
{"formula": "YInTe2", "space_group": "R3m", "property": "relaxed structure and formation energy", "method": {"name": "r²SCAN+rVV10", "program": "our DFT code"}, "notes": ["A learned potential took the relaxation's first steps, and DFT finished it. No distortion of lower symmetry was looked for, except any that an order of spins or orbitals brings, so the crystal may be unstable against one.", "The hull is built from a list of measured and predicted phases of these elements, in the same method. Most of those were relaxed by a learned potential and then loosely by DFT, which in a few left the potential's cell as it was.", "In our tests the cohesive energies of 22 transition metals missed by 0.4 eV per atom on average, and a compound carries its elements' errors in proportion.", "A label such as Te1 counts that element's sites, in the structure's order.", "The formation energy is relative to hcp Y (ferromagnetic in r²SCAN+rVV10, unlike the real metal; the moments lower that metal by about 40 meV per Y atom), fcc In and trigonal Te."], "caution": "Some of these results are doubtful; see the notes after them.", "structure": {"cell": {"a": 4.347, "c": 24.702}, "sites": [["Y", "3a", 0, 0, 0], ["In", "3a", 0, 0, 0.1684], ["Te", "3a", 0, 0, 0.4059], ["Te", "3a", 0, 0, 0.5943]], "relaxed_in": "r²SCAN+rVV10", "before_relaxation": {"source": "a calculated one from the Alexandria database", "space_group": "R3m", "cell": {"a": 4.393, "c": 24.899}, "sites": [["Y", "3a", 0, 0, 0], ["In", "3a", 0, 0, 0.1682], ["Te", "3a", 0, 0, 0.4055], ["Te", "3a", 0, 0, 0.595]]}}, "values": {"formation_energy_eV_per_atom": -1.12, "energy_above_hull_meV_per_atom": 43, "cohesive_energy_eV_per_atom": 4.12, "band_gap_eV": 0.09, "gap_is_direct": false, "least_direct_gap_eV": 1.31, "density_g_per_cm3": 5.66, "volume_Å3_per_atom": 33.68, "magnetic_order": "none", "formation_energy_with_spin_orbit_eV_per_atom": -1.11, "band_gap_with_spin_orbit_eV": 0.0, "states_at_fermi_level_with_spin_orbit_per_eV_per_atom": 0.005, "dimensions_of_bonding": 3, "is_polar": true, "nearest_neighbours_Å": {"Y–Te": 3.08, "In–Te": 3.39}, "neighbours": {"Y": "6 Te at 3.08 Å [YTe₆ octahedron]", "In": "6 Te (3 at 3.39 and 3 at 3.45 Å) [InTe₆ trigonal prism]", "Te1": "3 Y at 3.08 Å and 3 In at 3.45 Å", "Te2": "3 Y at 3.08 Å and 3 In at 3.39 Å"}, "lowest_mixture_of_other_formulas": [{"formula": "Y2Te3", "space_group": "Fddd", "share_of_atoms": 0.625, "formation_energy_eV_per_atom": -1.685, "structure_is_from": "the Materials Project"}, {"formula": "In4Te3", "space_group": "Pnnm", "share_of_atoms": 0.292, "formation_energy_eV_per_atom": -0.377, "structure_is_from": "the Materials Project"}, {"formula": "In", "share_of_atoms": 0.083}], "energy_above_that_mixture_meV_per_atom": 43}, "notes_on_the_results": {"notes": ["The values with spin–orbit coupling rest on a further run, with no atom moved. All the others leave it out. In our tests on six compounds, our DFT code and VASP differed by 0.01 eV per atom on average in the coupling's effect on the formation energy. The states at the Fermi level that it has with the coupling are averaged over about 0.1 eV, and the mesh of k-points doesn't resolve so few.", "With a gap as narrow as this crystal's, r²SCAN+rVV10 can put the wrong valley lowest, as it does in Ge.", "Through its 6 Te, Y shares a face with 1 In, edges with 6 Y and 3 In, and corners with 9 In. Through its 6 Te, In shares a face with 1 Y, edges with 3 Y and 6 In, and corners with 9 Y.", "Another structure of this formula, one built by analogy with a form of TlYTe₂, in space group R-3m, lies 24 meV per atom below the crystal. That structure has a formation energy of −1.144 eV per atom and 33.3 Å³ per atom, and is listed with 4 atoms in its primitive cell. On its own mesh of k-points, that structure's gap is 0.1 eV in r²SCAN+rVV10 (a full calculation, which looks between those k-points, may find it up to 1 eV narrower, or closed).", "No lower state came from starting with parallel spins.", "The band gap is indirect, from the zone-boundary point k = (0, 0, 1.5) to the zone-boundary point k = (0, 0.5, 1). The least direct gap lies at the zone-boundary point k = (0, 0, 1.5). Here k is in the reciprocal axes of the conventional cell.", "With spin–orbit coupling it has no gap, as the valence and conduction bands touch.", "In r²SCAN+rVV10, a gap as narrow as this crystal's is often half the real one, or less."], "on_the_method": {"known_error": "On compounds with a large volume per atom in our tests, it missed measured formation enthalpies by 0.06 eV per atom and volumes by 1.7% on average. Its competing phases and elements may have used any of our builds. Put on one zero, their energies agreed within 0.13 meV per atom in nine of ten, but about one magnetic run in fifty ended in another state."}}, "run_times": {"relaxation_and_ground_state": ["The learned potential PET-MAD, first guess at the structure, which DFT may not use (4 atoms): 12 s on 4 vCPUs (Intel Xeon).", "Our DFT code, r²SCAN+rVV10 single point, 6 runs (4 atoms): from 5 s (100 k-points) to 10 s (256 k-points, spin-polarised, light settings) on 4 vCPUs (AMD EPYC), summing to 45 s.", "Our DFT code, r²SCAN+rVV10 relaxation (4 atoms, 196 k-points, 6 steps): 12 s on 4 vCPUs (AMD EPYC).", "Our DFT code, r²SCAN+rVV10 relaxation (4 atoms, 1,728 k-points, 3 steps): 11 s on 16 vCPUs (AMD EPYC).", "Our DFT code, r²SCAN+rVV10 single point with band energies, 2 runs (4 atoms, 196 k-points): 9 s (bands at 8 k-points) and 12 s (bands at 99 k-points) on 4 vCPUs (AMD EPYC).", "Our DFT code, r²SCAN+rVV10+SOC single point with band energies (4 atoms, 100 k-points, bands at 8 k-points): 11 s on 4 vCPUs (AMD EPYC).", "Our DFT code, r²SCAN+rVV10+SOC single point with density of states (4 atoms, 1,323 k-points): 60 s on 16 vCPUs (AMD EPYC).", "Together these used 26 vCPU-minutes."]}}